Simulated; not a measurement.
{"formula": "Ba2CuZnO2Se2", "space_group": "P3m1", "property": "orbital make-up of the electronic states", "method": {"name": "r²SCAN, with Löwdin's projections of the states", "program": "our DFT code", "known_error": "In our tests on 61 crystals, our DFT code and VASP agreed within 0.05 eV on a centre and 1 point on a share nine times in ten, but another choice of orbitals often changes a share by 10 to 60% of itself, and typically moves a centre by 0.1 eV, or by 0.3 for an early metal's d and 0.7 for a metal's p."}, "notes": ["Our DFT code projects the states on free atoms' orbitals, made orthogonal by Löwdin's method, and our own script averages over energy, so counts and shares are approximate.", "A shell's centre is the mean energy of the middle 80% of its filled states, over all its element's atoms, and its marks are the means around their 10% and 90% points. Its count includes its share of the bonds, so a formally empty shell has one too.", "What a shell has below the lowest energy that is counted, as in the 2s bands of N, O and F, is left out, so its count can be short.", "In our tests against measurement (in arXiv:1505.05245 and arXiv:2007.11150), r²SCAN put the d states of Zn and Cd 1.6 to 3.2 eV too high.", "Energies are from the Fermi level, and states are counted down to −12 eV, or −17 for Ba 5p and Zn 3d. A shell may have gaps between its marks, so its centre is a mean and needn't be a level. Weight in a distant band can pull a mark far out, and the centre too.", "Densities of states are of both spins, and are converged to about 5%, except beside narrow peaks and in dips. Those at the Fermi level are averaged over about 0.1 eV, so beside a steep edge they take in its tail.", "The rest of the states lies in shells that aren't named, such as most elements' outer s, or in no orbital, as between the atoms. Most metals' empty p shells aren't projected on, so their neighbours' counts and shares take in part of that weight.", "The empty d shell of Ba is projected on for the shares, and not for the counts.", "The d shell of Ba is wide enough to take in part of the neighbours' states, so its weight at the Fermi level can be too high.", "These states are calculated without spin–orbit coupling, which would split Ba 5p and Se 4p.", "The remaining notes are on the crystal's structure and ground state.", "r²SCAN binds monovalent Cu in oxides too weakly against divalent Cu and the metal, by about 0.1 eV for each Cu atom in our test against measurement. So it makes Cu₂O unstable against CuO and Cu, though the real one is stable.", "r²SCAN can give a metal moments that are too large, or that the real one lacks, and can choose the wrong order."], "caution": "The crystal's structure or ground state is in some doubt; see the notes after the results.", "structure": {"cell": {"a": 4.144, "c": 12.149}, "sites": [["Ba", "1a", 0, 0, 0], ["Ba", "1b", "1/3", "2/3", 0.4928], ["Cu", "1c", "2/3", "1/3", 0.2219], ["Zn", "1c", "2/3", "1/3", 0.7163], ["O", "1c", "2/3", "1/3", 0.0667], ["O", "1c", "2/3", "1/3", 0.5608], ["Se", "1a", 0, 0, 0.2803], ["Se", "1b", "1/3", "2/3", 0.788]], "relaxed_in": "r²SCAN", "starting_structure": "a calculated one from the Open Quantum Materials Database"}, "values": {"filled_shells": {"Ba 5p": {"electrons_per_atom": 5.8, "centre_eV": -11.39, "lower_mark_eV": -11.9, "upper_mark_eV": -10.4}, "Cu 3d": {"electrons_per_atom": 9.5, "centre_eV": -2.35, "lower_mark_eV": -3.6, "upper_mark_eV": -0.7}, "Zn 3d": {"electrons_per_atom": 10.0, "centre_eV": -6.13, "lower_mark_eV": -6.3, "upper_mark_eV": -5.5}, "O 2p": {"electrons_per_atom": 5.4, "centre_eV": -2.06, "lower_mark_eV": -4.6, "upper_mark_eV": -0.7}, "Se 4p": {"electrons_per_atom": 5.1, "centre_eV": -2.34, "lower_mark_eV": -4.4, "upper_mark_eV": -0.7}}, "states_at_the_fermi_level_per_eV_per_atom": 0.38, "mean_states_per_eV_per_atom_in_ranges_from_the_fermi_level": {"−1.5 to 0 eV": 0.88, "−0.3 to 0 eV": 0.55, "0 to 0.3 eV": 0.26, "0 to 1.5 eV": 0.084}, "shares_at_the_fermi_level_percent": {"Cu 3d": 38, "Se 4p": 35, "O 2p": 20, "Ba 5d": 4, "the rest": 4}, "states_at_the_fermi_level_per_eV_per_atom_of_its_element": {"Ba 5d": 0.057, "Cu 3d": 1.16, "Zn 3d": 0.002, "O 2p": 0.3, "Se 4p": 0.53}}, "ground_state": {"method": "r²SCAN", "program": "our DFT code", "energy_above_hull_meV_per_atom": 95, "magnetic_order": "ferromagnetic", "kind_of_order_is_decided_in_this_method": false}, "notes_on_the_results": {"notes": ["Within 1.5 eV of the Fermi level the density of states, per eV and atom and averaged over about 0.1 eV, is highest (1.59) at −1.10 eV. Within 1.5 eV of the Fermi level it is lowest (0.000) at +1.40 eV.", "The remaining notes are on the crystal's structure and ground state.", "The magnetic order is undecided, since the lowest states are too close to rank with confidence."]}, "run_times": {"this_property": ["Our DFT code, r²SCAN single point with density of states, 2 runs (8 atoms, 300 k-points, 1,944-point k-mesh for the density of states, spin-polarised): 52 to 57 s each on 16 vCPUs (AMD EPYC).", "Of these, the runs added for the analysis of the shells (methods run: r²SCAN) used 14 vCPU-minutes.", "Of these, the runs added for the analysis of the Fermi level (methods run: r²SCAN) used 15 vCPU-minutes.", "A calculation may also rest on runs that weren't added for it."]}}